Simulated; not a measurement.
{"material": "amorphous SiO₂/largely crystalline HfO₂ with an oxide layer of Zr", "family": "dipole layers between amorphous silica and largely crystalline hafnia", "design": {"dopant": "Zr", "codopant": null, "share": 50}, "added_cations_1e14_per_cm2": {"Zr": 7.26}, "method": "Learned potentials made this structure. NEP89 quenched the two films, and PET-MAD relaxed them, and then, with every mass set to 25 u, melted the middle of the stack at 5000 K, held it at 3200 K for 4.5 ps, cooled it to 1400 K in 9 ps and then to 100 K, and relaxed it. r²SCAN at 500 eV (PAW, Γ point, dipole correction) then relaxed it for up to 12 steps, towards 0.12 eV/Å. Atoms tagged 0 stayed where the potentials put them, and those tagged 2 moved as one body. The undoped stacks' and crystalline oxides' values were calculated beforehand in the DFT code, with the same PAW files. A threshold shift is the vacuum step of a blank, which is the same stack with a layer of HfO₂, less this stack's.", "check_against_measurements": "This method missed its check: for six elements, differences between mean shifts were 0.32 V off, where 0.25 was allowed and predicting no change gives 0.44. That supports a large change's direction, and not its size. The other quantities are unchecked. No measured shift was compared for Zr.", "limits": "There is no silicon channel, gate metal or fixed charge, and the layer was put at the interface by hand. The potentials have no explicit long-range electrostatics. PET-MAD's energies favour large dipoles more than r²SCAN's do, so it probably exaggerates differences between layers. The slab's free faces can set its gap. The melt's height is fixed by an assumed volume for each oxide, which the added thickness mostly repeats.", "note": "This is one small glass. Its step scatters from glass to glass by 0.6 to 1.2 V, depending on the layer, so only the mean of many is a prediction. A state's shares are as the DFT code divides it among the atoms, and another division would give other shares.", "zero_of_the_shifts": "The blank only adds HfO₂ to HfO₂, which should shift nothing, yet its vacuum step lies 0.26 ± 0.05 V from that of the stack with no layer, for an unknown cause. So the zero of these shifts is unsure by about that much, and those from the blank were mostly more negative than the measured ones. This layer's mean shift is negative from the blank and positive from the stack with no layer, so the calculation doesn't show which way it moves a threshold.", "threshold_shift_of_all_cells_V": {"mean": -0.075, "standard_error": 0.065, "cells": 125, "mean_from_the_stack_with_no_layer": 0.199}, "r2SCAN": {"vacuum_step_hafnia_less_silica_eV": -1.181, "slab_gap_eV": 3.924, "highest_filled_state_shares": {"O": 0.95, "Si": 0.0, "Hf": 0.05, "Zr": 0.0}, "lowest_empty_state_shares": {"O": 0.38, "Si": 0.0, "Hf": 0.62, "Zr": 0.0}, "threshold_shift_V": -0.494, "largest_force_left_eV_per_angstrom": 0.071, "dopants": {"Zr": {"effective_coordination_number": 4.78, "oxygen_bond_angstrom": 2.055, "share_of_its_oxygens_on_Si": 0.5, "share_of_its_oxygens_on_Hf": 0.43}}, "Si_O_Si_bridges": 38, "oxygens_on_one_Si": 20, "O_O_bonds": 0}, "structure_from_the_learned_potentials": {"cell_angstrom": [10.5, 10.5, 29.0], "elements": "O O O Si O O O Si Si Si O O O O Si O O O O O O O O O O Si Si O O O Si Si O Si O O Si O O O Si Si Si O Si O O Si O O O O O O O O Si O Si O O Si Si O Si O Si Si O Si O O O Hf O O Hf O O Hf O O O Hf O O Hf Hf Hf O O Hf Hf O O O Hf Hf O O O O O O O Hf O Hf Hf Hf O O O O O O O Hf O O Hf O O Hf O Hf O O O Hf Hf O Hf O O O O O O O O Hf Hf O O Zr Zr Zr O O O O Zr O O O Zr Zr Zr O O Zr O O O O O O", "tags": "100111011010110110000010100110101110001000001010011100100010110000110111221221111112122221112211212222122111121212221111221121111111212112222121111111111111111111111111", "positions_angstrom": [[3.946, 8.04, 14.412], [8.244, 7.063, 5.012], [1.873, 1.411, 6.831], [9.658, 1.579, 16.22], [1.752, 6.359, 15.217], [2.414, 6.26, 9.997], [1.326, 9.439, 7.1], [6.31, 4.974, 10.218], [9.92, 2.692, 9.474], [7.905, 9.722, 8.307], [6.732, 8.305, 11.837], [9.821, 8.393, 6.29], [5.863, 0.394, 11.86], [5.661, 3.369, 13.114], [4.308, 3.884, 6.22], [2.774, 0.942, 11.675], [3.347, 3.855, 10.374], [9.495, 9.501, 8.637], [7.973, 9.884, 5.096], [5.726, 4.216, 5.497], [7.394, 2.097, 5.364], [3.8, 10.243, 7.325], [10.092, 8.347, 13.862], [7.485, 3.846, 7.413], [7.216, 5.753, 9.121], [7.238, 3.66, 5.8], [0.405, 1.994, 6.58], [0.74, 2.91, 10.382], [7.256, 4.674, 11.464], [1.698, 5.361, 7.567], [4.493, 4.279, 16.38], [2.68, 9.256, 7.948], [8.235, 3.949, 13.746], [2.059, 10.03, 11.076], [8.998, 1.589, 10.275], [7.784, 0.582, 7.426], [1.443, 4.853, 6.036], [3.001, 4.612, 5.526], [5.805, 3.474, 9.767], [8.394, 4.509, 5.022], [8.338, 4.94, 8.271], [3.43, 1.327, 7.221], [1.965, 6.646, 8.506], [0.536, 7.417, 8.563], [6.85, 4.47, 13.009], [4.382, 4.26, 7.824], [9.262, 4.161, 9.328], [0.031, 8.687, 7.693], [7.431, 8.528, 7.269], [2.517, 9.649, 9.548], [2.185, 8.867, 12.173], [4.427, 5.34, 15.134], [0.649, 3.451, 5.943], [0.347, 5.81, 5.233], [7.004, 9.809, 9.636], [4.195, 2.248, 6.133], [9.213, 5.822, 5.548], [9.158, 5.789, 7.175], [9.612, 4.898, 13.68], [9.852, 1.128, 5.7], [3.033, 5.467, 12.455], [9.599, 0.616, 11.446], [8.248, 0.815, 5.872], [3.086, 7.684, 7.887], [8.273, 8.459, 5.853], [10.147, 2.132, 7.976], [3.444, 5.419, 10.904], [4.315, 3.337, 9.155], [3.798, 1.894, 8.693], [6.888, 9.803, 11.262], [0.482, 10.461, 10.918], [4.989, 5.85, 10.606], [9.28, 1.039, 21.712], [5.356, 9.876, 22.413], [4.464, 4.982, 17.848], [4.082, 2.733, 23.611], [5.555, 6.196, 22.101], [9.384, 9.722, 19.843], [9.688, 7.943, 21.423], [1.265, 6.983, 17.429], [1.918, 10.44, 14.554], [9.967, 5.912, 20.08], [10.05, 1.317, 17.805], [2.976, 7.759, 23.357], [4.775, 0.704, 17.731], [1.188, 4.409, 21.918], [5.449, 2.663, 22.07], [7.909, 0.996, 23.249], [0.518, 6.406, 21.9], [2.039, 10.176, 20.012], [7.322, 0.395, 18.286], [8.95, 1.104, 19.416], [2.735, 4.412, 23.22], [3.536, 9.714, 23.806], [9.069, 3.814, 21.527], [7.445, 6.952, 21.047], [0.117, 2.607, 22.177], [3.398, 1.03, 19.366], [6.155, 8.145, 22.902], [7.004, 5.984, 23.598], [3.942, 4.316, 21.575], [6.47, 4.382, 21.694], [6.665, 5.838, 16.31], [8.87, 9.518, 23.211], [1.281, 8.354, 22.448], [8.289, 4.57, 16.433], [10.451, 2.61, 19.864], [5.818, 9.503, 18.2], [9.022, 4.276, 19.588], [8.13, 7.618, 22.772], [5.766, 3.284, 16.496], [9.278, 2.666, 23.73], [8.349, 2.559, 16.205], [1.604, 2.742, 23.783], [1.706, 6.168, 23.662], [1.26, 0.75, 22.242], [0.769, 7.956, 19.165], [9.119, 7.656, 19.422], [9.559, 5.463, 15.215], [5.002, 6.121, 19.959], [10.367, 9.846, 21.649], [4.009, 7.786, 21.699], [9.828, 4.12, 17.731], [3.269, 4.933, 19.653], [6.293, 0.053, 23.988], [6.044, 6.412, 18.242], [9.333, 6.061, 12.608], [7.629, 5.204, 18.462], [4.62, 9.539, 19.768], [2.736, 8.276, 19.93], [2.62, 1.458, 15.52], [2.553, 2.941, 19.54], [8.042, 4.31, 23.096], [9.554, 7.344, 17.391], [6.573, 0.935, 21.684], [2.237, 6.355, 20.625], [1.008, 8.578, 16.152], [6.803, 2.749, 23.579], [9.434, 6.042, 23.108], [3.959, 0.937, 21.735], [4.16, 6.024, 23.62], [1.097, 2.996, 18.052], [2.835, 1.133, 23.381], [5.076, 2.346, 19.765], [7.572, 8.159, 14.819], [5.618, 7.163, 14.998], [6.178, 2.153, 18.133], [8.27, 7.689, 12.997], [2.751, 2.726, 13.609], [1.727, 4.997, 18.153], [3.056, 3.54, 16.072], [2.332, 1.348, 17.571], [2.511, 4.849, 14.272], [3.061, 7.529, 18.153], [10.079, 1.513, 12.712], [6.621, 6.026, 13.527], [4.607, 1.636, 12.889], [9.521, 8.678, 15.735], [1.244, 2.418, 12.219], [8.463, 10.023, 11.853], [7.713, 2.68, 19.368], [1.994, 8.494, 14.191], [0.546, 4.162, 13.365], [4.447, 1.045, 14.68], [5.399, 8.007, 16.936], [9.276, 0.131, 15.653], [7.193, 8.086, 18.74], [0.586, 2.309, 15.816]]}, "structure_after_r2SCAN": {"cell_angstrom": [10.5, 10.5, 29.0], "elements": "O O O Si O O O Si Si Si O O O O Si O O O O O O O O O O Si Si O O O Si Si O Si O O Si O O O Si Si Si O Si O O Si O O O O O O O O Si O Si O O Si Si O Si O Si Si O Si O O O Hf O O Hf O O Hf O O O Hf O O Hf Hf Hf O O Hf Hf O O O Hf Hf O O O O O O O Hf O Hf Hf Hf O O O O O O O Hf O O Hf O O Hf O Hf O O O Hf Hf O Hf O O O O O O O O Hf Hf O O Zr Zr Zr O O O O Zr O O O Zr Zr Zr O O Zr O O O O O O", "tags": "100111011010110110000010100110101110001000001010011100100010110000110111221221111112122221112211212222122111121212221111221121111111212112222121111111111111111111111111", "positions_angstrom": [[4.228, 8.088, 14.302], [8.244, 7.063, 5.012], [1.873, 1.411, 6.831], [10.01, 1.66, 16.057], [2.014, 6.366, 15.191], [2.418, 6.237, 9.988], [1.326, 9.439, 7.1], [6.336, 5.003, 10.165], [9.962, 2.712, 9.468], [7.905, 9.722, 8.307], [6.89, 8.318, 11.874], [9.821, 8.393, 6.29], [6.043, 0.432, 11.857], [5.908, 3.436, 13.072], [4.308, 3.884, 6.22], [2.887, 0.959, 11.607], [3.394, 3.863, 10.408], [9.495, 9.501, 8.637], [7.973, 9.884, 5.096], [5.726, 4.216, 5.497], [7.394, 2.097, 5.364], [3.8, 10.243, 7.325], [10.389, 8.378, 13.762], [7.485, 3.846, 7.413], [7.205, 5.791, 9.047], [7.238, 3.66, 5.8], [0.405, 1.994, 6.58], [0.822, 2.921, 10.31], [7.367, 4.734, 11.341], [1.698, 5.361, 7.567], [4.864, 4.362, 16.239], [2.68, 9.256, 7.948], [8.532, 3.962, 13.523], [2.172, 10.049, 11.046], [9.084, 1.608, 10.309], [7.784, 0.582, 7.426], [1.443, 4.853, 6.036], [3.001, 4.612, 5.526], [5.824, 3.486, 9.76], [8.394, 4.509, 5.022], [8.338, 4.94, 8.271], [3.43, 1.327, 7.221], [1.965, 6.646, 8.506], [0.536, 7.417, 8.563], [7.107, 4.515, 12.909], [4.382, 4.26, 7.824], [9.272, 4.168, 9.323], [0.031, 8.687, 7.693], [7.431, 8.528, 7.269], [2.59, 9.661, 9.524], [2.374, 8.869, 12.101], [4.71, 5.429, 15.011], [0.649, 3.451, 5.943], [0.347, 5.81, 5.233], [7.052, 9.801, 9.657], [4.195, 2.248, 6.133], [9.213, 5.822, 5.548], [9.158, 5.789, 7.175], [9.862, 4.961, 13.497], [9.852, 1.128, 5.7], [3.181, 5.569, 12.444], [9.759, 0.633, 11.435], [8.248, 0.815, 5.872], [3.086, 7.684, 7.887], [8.273, 8.459, 5.853], [10.147, 2.132, 7.976], [3.498, 5.456, 10.884], [4.33, 3.335, 9.156], [3.798, 1.894, 8.693], [7.029, 9.806, 11.283], [0.579, 10.405, 10.863], [5.025, 5.885, 10.536], [9.712, 1.157, 21.532], [5.788, 9.994, 22.233], [4.851, 5.056, 17.709], [4.514, 2.851, 23.43], [5.987, 6.314, 21.92], [9.731, 9.829, 19.693], [10.117, 8.063, 21.267], [1.594, 7.053, 17.338], [2.269, 10.453, 14.469], [10.362, 6.023, 19.921], [10.406, 1.428, 17.641], [3.408, 7.877, 23.177], [5.148, 0.843, 17.566], [1.62, 4.527, 21.737], [5.881, 2.781, 21.89], [8.342, 1.114, 23.068], [0.95, 6.523, 21.72], [2.423, 10.29, 19.864], [7.696, 0.514, 18.133], [9.322, 1.212, 19.26], [3.168, 4.53, 23.04], [3.969, 9.832, 23.625], [9.498, 3.926, 21.35], [7.887, 7.079, 20.844], [0.549, 2.725, 21.997], [3.792, 1.139, 19.222], [6.587, 8.262, 22.722], [7.436, 6.102, 23.418], [4.374, 4.434, 21.394], [6.902, 4.5, 21.513], [6.982, 5.939, 16.17], [9.302, 9.635, 23.03], [1.713, 8.472, 22.267], [8.603, 4.659, 16.308], [10.841, 2.727, 19.686], [6.183, 9.629, 18.003], [9.415, 4.398, 19.41], [8.563, 7.736, 22.592], [6.173, 3.407, 16.318], [9.71, 2.784, 23.55], [8.715, 2.654, 16.043], [2.037, 2.86, 23.602], [2.138, 6.286, 23.481], [1.692, 0.868, 22.062], [1.147, 8.074, 19.055], [9.457, 7.772, 19.307], [9.782, 5.562, 15.015], [5.403, 6.231, 19.798], [10.799, 9.964, 21.469], [4.441, 7.904, 21.519], [10.206, 4.23, 17.542], [3.667, 5.034, 19.497], [6.725, 0.171, 23.808], [6.414, 6.536, 18.084], [9.6, 6.112, 12.407], [8.001, 5.33, 18.316], [5.008, 9.654, 19.584], [3.125, 8.388, 19.772], [2.927, 1.487, 15.423], [2.946, 3.032, 19.387], [8.474, 4.428, 22.915], [9.893, 7.401, 17.28], [7.005, 1.053, 21.504], [2.664, 6.469, 20.477], [1.313, 8.632, 16.041], [7.235, 2.867, 23.398], [9.866, 6.16, 22.928], [4.391, 1.055, 21.554], [4.593, 6.142, 23.439], [1.474, 3.086, 17.914], [3.267, 1.25, 23.201], [5.476, 2.464, 19.61], [7.888, 8.232, 14.7], [5.928, 7.243, 14.858], [6.566, 2.272, 17.972], [8.578, 7.754, 12.883], [2.998, 2.762, 13.517], [2.099, 5.082, 18.039], [3.431, 3.583, 15.982], [2.664, 1.399, 17.456], [2.76, 4.865, 14.253], [3.421, 7.588, 18.012], [10.331, 1.523, 12.669], [6.938, 6.056, 13.447], [4.831, 1.736, 12.82], [9.826, 8.734, 15.631], [1.453, 2.486, 12.129], [8.622, 10.029, 11.837], [8.104, 2.798, 19.206], [2.284, 8.507, 14.109], [0.8, 4.217, 13.254], [4.766, 1.141, 14.599], [5.737, 8.128, 16.77], [9.623, 0.202, 15.51], [7.547, 8.222, 18.565], [0.944, 2.377, 15.636]]}, "run_times": ["melt and quench of 2 cells with the learned potential PET-MAD, 64 runs (168 atoms): 2,068 to 5,684 s each on 4 vCPUs (AMD EPYC, Intel Xeon).", "r²SCAN relaxation, 127 runs (168 atoms): 86 to 1,013 s each on 16 vCPUs (AMD EPYC, Intel Xeon).", "HSE06 single point, 4 runs (168 atoms): 453 to 601 s each on 16 vCPUs (AMD EPYC)."]}